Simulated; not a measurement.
{"formula": "SrCa2SbN", "space_group": "P4/mmm", "property": "refractive index and optical absorption", "method": {"name": "r²SCAN by independent particles, moved to HSE06's gap, without excitons, local fields, phonons or spin–orbit coupling", "program": "dft", "known_error": "In our tests on 54 crystals with direct gaps over 1.2 eV, it missed the refractive index measured below the gap by 3% on average, while Abbe numbers were about a quarter too high, and absorption near the edge was often only half the measured."}, "notes": ["If p, d or f levels of Sb form a band edge, spin–orbit coupling mixes them, which can shrink the spread between polarisations."], "caution": "Some of these results are doubtful; see the notes after them.", "structure": {"cell": {"a": 4.885, "c": 5.142}, "sites": [["Sr", "1a", 0, 0, 0], ["Ca", "2e", 0, 0.5, 0.5], ["Sb", "1c", 0.5, 0.5, 0], ["N", "1b", 0, 0, 0.5]], "relaxed_in": "r²SCAN", "starting_structure": "a calculated one from the Alexandria database"}, "values": {"refractive_index_at_long_wavelengths": 2.83, "electronic_permittivity": 8.03, "refractive_index_at_589_nm": 3.17, "refractive_index_at_589_nm_by_polarisation": {"across c": 3.15, "along c": 3.2}, "birefringence_at_long_wavelengths": 0.109, "birefringence_at_589_nm": 0.043, "abbe_number": null, "onset_of_direct_absorption_at_1_per_μm_eV": 1.04, "onset_above_band_gap_eV": 0.08, "onset_of_direct_absorption_at_10_per_μm_eV": 2.4, "direct_absorption_at_589_nm_per_μm": 4.7, "efficiency_of_an_ideal_solar_cell_0.5_μm_thick_by_direct_absorption_percent": 28.3}, "ground_state": {"method": "r²SCAN", "program": "dft", "energy_above_hull_meV_per_atom": 21, "magnetic_order": "none"}, "notes_on_the_results": {"notes": ["Every transition is moved up by 0.39 eV, which makes the least direct gap 0.95 eV, as in HSE06. That is also its band gap.", "The transition across r²SCAN's least direct gap, at Γ, is allowed: its Kane energy 2|p|²/m is 1.00 eV, as a mean over polarisations (0.00 across c and 3.0 along c). That is summed over the 2 transitions within about 0.03 eV of the lowest.", "Some polarisation reaches 1 per μm at 0.96 eV, and at 1.14 eV all of them do, a spread of 0.18 eV. By axis, it is first reached at 1.14 eV across c and 0.96 eV along c.", "Up to 8 eV, the mean ε₂, smoothed, has a peak of 14 at 4.5 eV.", "Light of 589 nm lies above the direct gap, so the index there is the real part of a complex one, which we haven't tested and which can change fast with the wavelength. The mean index rises by 0.4163 from 656 to 486 nm, for an Abbe number of 5.2, which doesn't count, since the crystal absorbs at or near those wavelengths.", "Sunlight (AM1.5G) offers 50.7 mA/cm² above the band gap of 0.95 eV, of which a film 500 nm thick on a mirror, with no reflection at its front, absorbs 46.4. With only the radiative loss of a perfect absorber with that gap, a film's efficiency would be 28.3%.", "Spin–orbit coupling, which is left out, narrows the least direct gap by 0.09 eV, and may move the onsets by as much.", "The onsets share the error of HSE06's gap. In our tests on 27 semiconductors to which it gave under 1 eV, HSE06 missed the measured gap by 0.2 eV on average.", "The remaining notes are on the crystal's structure and ground state.", "Without spin–orbit coupling, a narrow gap in r²SCAN of a compound of Sb, Te, Hg or Tl can be too wide as well as too narrow."]}, "run_times": {"this_property": ["HSE06 single point (5 atoms, 128 k-points): 11 s on 16 vCPUs (AMD EPYC).", "r²SCAN single point with independent-particle optics, 2 runs (5 atoms, 250 k-points): 9 s (1 k-point for the optics, 24 empty bands) and 69 s (39 empty bands) on 4 vCPUs (AMD EPYC).", "Together these used 8.1 vCPU-minutes."]}}